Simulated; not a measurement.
{"formula": "BaNi5Sb2", "space_group": "Immm", "property": "relaxed structure and formation energy", "method": {"name": "r²SCAN", "program": "dft", "known_error": "On compounds other than oxides and halides in our tests, it missed measured formation enthalpies by 0.06 eV per atom and volumes by 1.6% on average. Its competing phases and elements may have used any of our builds. Put on one zero, their energies agreed within 0.13 meV per atom in nine of ten, but about one magnetic run in fifty ended in another state."}, "notes": ["The values with spin–orbit coupling rest on a further run, with no atom moved. All the others leave it out.", "The hull is built from a list of measured and predicted phases of these elements, in the same method. Most of those were relaxed by a learned potential and then loosely by DFT, which in a few left the potential's cell as it was.", "In our tests the cohesive energies of 22 transition metals missed by 0.4 eV per atom on average, and a compound carries its elements' errors in proportion.", "The states at the Fermi level are averaged over about 0.1 eV.", "A label such as Ni1 counts that element's sites, in the structure's order.", "The formation energy is relative to bcc Ba, ferromagnetic fcc Ni and rhombohedral Sb.", "Our list of phases has no other structure of this formula, so none was compared."], "values": {"formation_energy_eV_per_atom": -0.139, "energy_above_hull_meV_per_atom": 237, "cohesive_energy_eV_per_atom": 3.94, "band_gap_eV": 0.0, "states_at_fermi_level_per_eV_per_atom": 0.88, "unenhanced_sommerfeld_coefficient_mJ_per_K2_per_mol_of_atoms": 2.07, "density_g_per_cm3": 8.05, "volume_Å3_per_atom": 17.38, "magnetic_order": "none", "formation_energy_with_spin_orbit_eV_per_atom": -0.138, "band_gap_with_spin_orbit_eV": 0.0, "states_at_fermi_level_with_spin_orbit_per_eV_per_atom": 0.88, "dimensions_of_bonding": 3, "is_polar": false, "nearest_neighbours_Å": {"Ni–Ni": 2.34, "Ni–Sb": 2.45, "Ba–Ni": 3.23}, "neighbours": {"Ba": "10 Ni (8 at 3.23 and 2 at 3.34 Å) and 4 Sb at 3.36 Å", "Ni1": "2 Sb at 2.45 Å, 8 Ni at 2.67 Å and 2 Ba at 3.34 Å", "Ni2": "4 Ni (1 at 2.34, 1 at 2.54 and 2 at 2.67 Å), 3 Sb (1 at 2.59 and 2 at 2.62 Å) and 2 Ba at 3.23 Å", "Sb": "7 Ni (1 at 2.45, 2 at 2.59 and 4 at 2.62 Å) and 2 Ba at 3.36 Å"}, "shortest_distances_of_other_pairs_Å": {"Sb–Sb": 3.92}, "lowest_mixture_of_other_formulas": [{"formula": "BaNi2Sb2", "space_group": "C2/m", "share_of_atoms": 0.625, "formation_energy_eV_per_atom": -0.601, "structure_is_by_analogy": true}, {"formula": "Ni", "share_of_atoms": 0.375}], "energy_above_that_mixture_meV_per_atom": 237}, "structure": {"cell": {"a": 4.063, "b": 6.686, "c": 10.237}, "sites": [["Ba", "2a", 0, 0, 0], ["Ni", "2d", 0.5, 0, 0.5], ["Ni", "8l", 0, 0.1751, 0.3759], ["Sb", "4j", 0.5, 0, 0.2611]], "relaxed_in": "r²SCAN", "before_relaxation": {"source": "a guess, made by putting other elements into a known structure and scaling its cell", "space_group": "Immm", "cell": {"a": 4.003, "b": 6.828, "c": 10.029}, "sites": [["Ba", "2a", 0, 0, 0], ["Ni", "2d", 0.5, 0, 0.5], ["Ni", "8l", 0, 0.1881, 0.3597], ["Sb", "4j", 0.5, 0, 0.2602]]}}, "notes_on_the_results": {"notes": ["DFT reaches this structure both by itself and after a learned potential has taken the relaxation's first steps. No distortion of lower symmetry was looked for, except any that an order of spins or orbitals brings, so the crystal may be unstable against one.", "No lower state came from starting with parallel or opposed spins."]}, "run_times": {"relaxation_and_ground_state": ["The learned potential PET-OMat, first guess at the structure, which DFT may not use (8 atoms): 8 s on 4 vCPUs (AMD EPYC).", "r²SCAN single point, 12 runs (8 atoms): from 9 s (288 k-points, light settings) to 36 s (288 k-points, spin-polarised, light settings) on 4 vCPUs (AMD EPYC), summing to 3.8 min.", "r²SCAN single point, 6 runs (spin-polarised, light settings): from 13 s to 24 s (both of those: 16 atoms, 144 k-points) on 16 vCPUs (AMD EPYC), summing to 1.9 min.", "r²SCAN relaxation (8 atoms, 288 k-points, 5 steps): 9 s on 16 vCPUs (AMD EPYC).", "r²SCAN relaxation (8 atoms, 135 k-points, 5 steps): 12 s on 4 vCPUs (AMD EPYC).", "r²SCAN single point with band energies (8 atoms, 320 k-points, bands at 268 k-points): 12 s on 16 vCPUs (AMD EPYC).", "r²SCAN single point with density of states (8 atoms, 135 k-points, 1,080-point k-mesh for the density of states): 24 s on 4 vCPUs (AMD EPYC).", "r²SCAN+SOC single point with density of states (8 atoms, 135 k-points, 1,080-point k-mesh for the density of states): 27 s on 16 vCPUs (AMD EPYC).", "Together these used 61 vCPU-minutes."]}}